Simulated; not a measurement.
{"formula": "SbSe2", "space_group": "C2/m", "property": "doping limits", "method": {"name": "r²SCAN+rVV10 supercells of the charged native defects, at one k-point, corrected for their size, and set against HSE06's band edges", "program": "VASP 6.6.1, with our DFT code for the band edges and the permittivity, and pydefect 0.10.1 for the correction", "known_error": "Where two crystals' limits differed by 0.75 eV or more, the one with the lower value had reached the higher measured carrier density in 26 of 26 p-type pairs, mostly against three oxides, and 36 of 47 n-type ones, and in wide gaps the limits can be too hopeful by 0.7 eV or more."}, "notes": ["A limit is the Fermi level at which the first of these native defects costs nothing, and says nothing of whether a dopant dissolves or is shallow.", "The remaining notes are on the crystal's structure and ground state.", "Without spin–orbit coupling, a narrow gap in r²SCAN+rVV10 of a compound of Sb, Te, Hg or Tl can be too wide as well as too narrow."], "caution": "Some of these results are doubtful; see the notes after them.", "structure": {"cell": {"a": 11.287, "b": 4.031, "c": 7.951, "beta": 109.73}, "sites": [["Sb", "4i", 0.1056, 0, 0.3264], ["Se", "4i", 0.3463, 0, 0.3961], ["Se", "4i", 0.389, 0, 0.927]], "relaxed_in": "r²SCAN+rVV10", "starting_structure": "a calculated one from the Alexandria database"}, "values": {"host_band_gap_eV": 1.21, "p_type_limit_above_valence_band_eV": null, "n_type_limit_below_conduction_band_eV": null, "growth_for_these_limits": "the only one that competing phases leave"}, "ground_state": {"method": "r²SCAN+rVV10", "program": "our DFT code", "energy_above_hull_meV_per_atom": 10, "magnetic_order": "none"}, "notes_on_the_results": {"notes": ["The limits are from vacancies of Sb and Se; the vacancy of a whole Se₂ group; interstitial Sb and Se; the antisites Sb on Se and Se on Sb. Net charges are in brackets, with any spin. The elements' usual charges are no guide here, so each is taken with its electrons paired at growing charges of both signs, up to one that is too great for it, and beyond 4 only as far as its ions' full charges lead. Unpaired electrons are tried where one of those states has a level for them. A listed state needn't be the defect's stable one anywhere in the gap, and at a high charge may include carriers that the host traps beside it. A defect that rebuilds its bonds in a way that wasn't calculated may cost less, which would make a limit too hopeful. No group was calculated as an interstitial. The supercell has 48 atoms, and its images lie 11.3 Å apart. There, at one mean-value k-point, away from Γ, VASP relaxed 124 defect structures with PBEsol, and then, with r²SCAN+rVV10, each defect's best at each charge that it held. A relaxation stops, often at its first step in the second functional, once it is predicted to gain under 4 meV more in the first or 8 meV in the second, and that gain is counted. One that runs out of steps may have up to 50 meV left. The size correction (after Kumagai and Oba) uses a static permittivity of 9 to over 200 by axis.", "Aligned by the mean electrostatic potential, HSE06's valence-band top lies 0.18 eV below r²SCAN+rVV10's, and its conduction-band bottom 0.14 eV above r²SCAN+rVV10's, whose gap is 0.89 eV with the supercell's settings. These values leave out spin–orbit coupling, which narrows the ground state's gap by 0.07 eV. The chemical potentials are bounded by the crystal's competing phases, calculated in our DFT code with r²SCAN+rVV10 at 0 K. Any lower form of its own formula is ignored. These energies put the crystal 9 meV per atom above its competing phases of other formulas, which is within the functional's error, so it is taken as level with them, which narrows the chemical potentials' range or fixes them.", "p-type limit: not settled, since the whole cell rearranged around one form of interstitial Sb (3+), one form of interstitial Se (2+) and interstitial Se (4+), which might pin first. The structures that did settle put it at 0.16 eV or more, counted from the valence-band top into the gap. With the Fermi level at that value, Sb on Se (3+) costs nothing. This is with chemical potentials, counted from the elements at 0 K, of −0.72 eV for Sb and 0.00 eV for Se, in equilibrium with elemental Se and solid Sb₂Se₃ from the Materials Project.", "In that growth, with the Fermi level at the valence-band top, the formation energies, in the order in which the donors would pin it, are −0.47 eV for Sb on Se (3+), 0.16 eV for interstitial Sb (3+), 0.12 eV for the Se₂ vacancy (2+), 0.19 eV for interstitial Se (2+), 0.36 eV for the Sb vacancy (3+), 0.57 eV for the Se vacancy (2+), 0.63 eV for interstitial Sb (2+, spin 1/2), 0.37 eV for Se on Sb (+), 0.89 eV for Sb on Se (2+, spin 1/2), 0.85 eV for interstitial Se (+, spin 1/2), 1.22 eV for Sb on Se (+), 1.75 eV for the Sb vacancy (+) and 1.80 eV for interstitial Sb (+). For a lower form of interstitial Sb (+) there is only a rough estimate from PBEsol, by which it would pin the Fermi level later. Sb on Se (3+) has 3 Se at 2.55 to 2.72 Å, where Se had 1 Se at 2.38 Å and 2 Sb at 2.86 Å (of which 2 Sb are now 3.79 Å away), and lies 1.7 Å off the site, and one Se atom has moved 1.6 Å towards the defect's site.", "n-type limit: not settled, since the whole cell rearranged around one form of Se on Sb (3−), which might pin first. The structures that did settle put it at 0.37 eV or more, counted from the conduction-band bottom into the gap. With the Fermi level at that value, the Sb vacancy (3−) costs nothing. This is in the same growth.", "In that growth, with the Fermi level at the conduction-band bottom, the formation energies, in the order in which the acceptors would pin it, are −1.10 eV for the Sb vacancy (3−), −0.43 eV for the Sb vacancy (5−), 0.05 eV for the Sb vacancy (2−, spin 1/2), 0.68 eV for Se on Sb (3−), 0.30 eV for Se on Sb (−), 1.68 eV for the Se₂ vacancy (3−, spin 1/2), 1.27 eV for interstitial Se (2−), 0.65 eV for the Sb vacancy (−), 2.01 eV for Sb on Se (3−), 0.74 eV for Sb on Se (−), 1.71 eV for the Se₂ vacancy (2−), 1.46 eV for interstitial Se (−, spin 1/2), 2.15 eV for interstitial Sb (−) and 2.21 eV for the Se₂ vacancy (−, spin 1/2). Where a defect costs more at a greater charge, by these energies it never takes that charge with the Fermi level in the gap. For a lower form of interstitial Sb (−), interstitial Sb (3−) and a lower form of interstitial Se (2−) there is only a rough estimate from PBEsol, by which each would pin the Fermi level later. Around the Sb vacancy (3−), its 5 nearest Se (at first 2.58 to 2.90 Å away) move by up to 0.1 Å outwards and 0.4 Å inwards.", "The Se vacancy (4+), the Se vacancy (3+), the Se₂ vacancy (4+), the Se₂ vacancy (3+), interstitial Sb (5+), interstitial Sb (4+), Sb on Se (5+), Sb on Se (4+), Se on Sb (3+) and Se on Sb (2+) are left out, since each doesn't hold that charge here, and takes electrons from the valence band or from distant atoms. The Sb vacancy (4−), the Se vacancy (2−), the Se vacancy (−), the Se₂ vacancy (4−), interstitial Se (4−), interstitial Se (3−), Sb on Se (2−), Se on Sb (5−), Se on Sb (2−) and Se on Sb (4−) are left out, since each doesn't hold that charge here, and gives electrons to the conduction band or to distant atoms. Whether a defect holds a charge was tested only in PBEsol or r²SCAN, so a state that is left out might be held with the Fermi level between r²SCAN's band edge and HSE06's. A hole or an electron in a wide orbital that is made of a band's own states is taken to move with that band's edge from r²SCAN to HSE06. The formation energies above include that change, which is 0.36 eV for the Sb vacancy (+), 0.14 eV for Sb on Se (2+, spin 1/2), 0.27 eV for the Sb vacancy (5−), 0.18 eV for the Sb vacancy (2−, spin 1/2), 0.27 eV for Sb on Se (3−) and 0.27 eV for Se on Sb (3−).", "The remaining notes are on the crystal's structure and ground state.", "The crystal lies 10 meV per atom above another structure of this formula, one built by analogy with a form of BiSe₂, in space group C2/m too but with its atoms arranged differently."]}, "run_times": {"this_property": ["Our DFT code, r²SCAN single point, 2 runs (6 atoms): 6 s (60 k-points) and 11 s (240 k-points) on 4 vCPUs (AMD EPYC).", "Our DFT code, r²SCAN single point with band energies, 5 runs (6 atoms, 60 k-points): from 6 s (bands at 11 k-points) to 11 s (bands at 114 k-points) on 4 vCPUs (AMD EPYC), summing to 42 s.", "Our DFT code, HSE06 single point with band energies (6 atoms, 108 k-points, bands at 7 k-points): 2.0 min on 16 vCPUs (AMD EPYC).", "Our DFT code, r²SCAN single point with band energies (6 atoms, 144 k-points, bands at 4 k-points): 7 s on 4 vCPUs (AMD EPYC).", "Our DFT code, r²SCAN DFPT Γ-point phonons, permittivity and Born charges with their ground state (6 atoms, 144 k-points, 450-point k-mesh for the density and further k-points of its own for the field's response): 95 s on 16 vCPUs (AMD EPYC).", "Our DFT code, r²SCAN DFPT Γ-point phonons with their ground state (6 atoms, 576 k-points): 47 s on 16 vCPUs (AMD EPYC).", "pydefect, finite-size charge corrections, 152 runs: 2 to 5 s each on 4 vCPUs (AMD EPYC), summing to 8.5 min.", "Its runs, timed or not, include those on the perfect crystal, and any on an element, but not those behind its hull of competing phases."]}}